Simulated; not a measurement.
{"formula": "Sr2AgF6", "space_group": "P-1", "property": "Bader charges", "method": {"name": "r²SCAN, with Bader's analysis of the density", "program": "our DFT code", "known_error": "In our tests on over 100 crystals, our DFT code's and VASP's mean charges of an element differed by 0.01 e in the median, and by about 0.3 e at most, in perchlorates, where our DFT code's match a calculation with all the electrons."}, "notes": ["Sites are numbered by element in the order of the structure's list, and are given only where an element's atoms differ by 0.05 e or more.", "A Bader charge is not an oxidation state: in a salt it's usually smaller, and in an alloy it also counts how the atoms share the space.", "Our own script averages the atoms' charges, and gives any maximum of the density on a bond between two like atoms of a non-metal or metalloid to those atoms.", "The remaining notes are on the crystal's structure and ground state.", "r²SCAN can choose the wrong magnetic order, or give one to a crystal that really has none."], "caution": "The crystal's structure or ground state is in some doubt; see the notes after the results.", "values": {"mean_charges_e": {"Ag": 1.27, "Sr": 1.72, "F": -0.79}, "charges_of_unlike_sites_e": {"F1": -0.84, "F2": -0.77, "F3": -0.74}, "mean_basin_volumes_Å3": {"Ag": 16.0, "Sr": 16.4, "F": 15.0}}, "structure": {"cell": {"a": 4.114, "b": 5.662, "c": 6.735, "alpha": 108.13, "beta": 106.88, "gamma": 95.03}, "sites": [["Ag", "1a", 0, 0, 0], ["Sr", "2i", 0.3312, 0.3316, 0.6682], ["F", "2i", 0.149, 0.4516, 0.3388], ["F", "2i", 0.1936, 0.9481, 0.3156], ["F", "2i", 0.4368, 0.245, 0.0194]], "relaxed_in": "r²SCAN", "starting_structure": "a calculated one from the Alexandria database"}, "ground_state": {"method": "r²SCAN", "program": "our DFT code", "energy_above_hull_meV_per_atom": 47, "magnetic_order": "ferromagnetic", "kind_of_order_is_decided_in_this_method": false}, "notes_on_the_results": {"notes": ["The remaining notes are on the crystal's structure and ground state.", "The crystal's relaxation began in space group Immm with 9 atoms in the primitive cell, and didn't keep that symmetry.", "Another structure of this formula, one built by analogy with a form of Sr₂CuF₆, in space group Cmce, lies 44 meV per atom below the crystal.", "The magnetic order is undecided, since the lowest states are too close to rank with confidence.", "The gap depends on the order: in r²SCAN and on the same k-points, another state, with opposed spins and no net moment, has a gap that is 0.11 eV wider.", "Without a U, the gap in r²SCAN of a compound with moments on an open d shell can be several times too narrow."]}, "run_times": {"this_property": ["Our DFT code, r²SCAN single point with Bader charges (36 atoms, 72 k-points, spin-polarised): 56 s on 16 vCPUs (AMD EPYC)."]}}